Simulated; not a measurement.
{"formula": "Ti3TaTe8", "space_group": "R-3m", "property": "relaxed structure and formation energy", "method": {"name": "r²SCAN+rVV10", "program": "dft", "known_error": "On layered crystals in our tests, it missed measured formation enthalpies by 0.08 eV per atom and volumes by 1.9% on average. Its competing phases and elements may have used any of our builds. Put on one zero, their energies agreed within 0.13 meV per atom in nine of ten, but about one magnetic run in fifty ended in another state."}, "notes": ["A learned potential took the relaxation's first steps, and DFT finished it. No distortion of lower symmetry was looked for, except any that an order of spins or orbitals brings, so the crystal may be unstable against one.", "The values with spin–orbit coupling rest on a further run, with no atom moved. All the others leave it out.", "The hull is built from a list of measured and predicted phases of these elements, in the same method. Most of those were relaxed by a learned potential and then loosely by DFT, which in a few left the potential's cell as it was.", "In our tests the cohesive energies of 22 transition metals missed by 0.4 eV per atom on average, and a compound carries its elements' errors in proportion.", "The states at the Fermi level are averaged over about 0.1 eV.", "A label such as Te1 counts that element's sites, in the structure's order.", "The formation energy is relative to ω-Ti (lower in r²SCAN+rVV10 than its usual form), bcc Ta and trigonal Te.", "Our list of phases has no other structure of this formula, so none was compared."], "structure": {"cell": {"a": 7.494, "c": 20.801}, "sites": [["Ti", "9d", 0.5, 0, 0.5], ["Ta", "3b", 0, 0, 0.5], ["Te", "6c", 0, 0, 0.2495], ["Te", "18h", 0.1655, 0.8345, 0.0831]], "relaxed_in": "r²SCAN+rVV10", "before_relaxation": {"source": "a calculated one from the Alexandria database", "space_group": "R-3m", "cell": {"a": 7.486, "c": 21.918}, "sites": [["Ti", "9d", 0.5, 0, 0.5], ["Ta", "3b", 0, 0, 0.5], ["Te", "6c", 0, 0, 0.2464], ["Te", "18h", 0.1653, 0.8347, 0.0861]]}}, "values": {"formation_energy_eV_per_atom": -0.713, "energy_above_hull_meV_per_atom": 16, "cohesive_energy_eV_per_atom": 4.31, "band_gap_eV": 0.0, "states_at_fermi_level_per_eV_per_atom": 0.42, "unenhanced_sommerfeld_coefficient_mJ_per_K2_per_mol_of_atoms": 1.0, "density_g_per_cm3": 6.62, "volume_Å3_per_atom": 28.11, "magnetic_order": "none", "formation_energy_with_spin_orbit_eV_per_atom": -0.709, "band_gap_with_spin_orbit_eV": 0.0, "states_at_fermi_level_with_spin_orbit_per_eV_per_atom": 0.45, "dimensions_of_bonding": 2, "is_polar": false, "nearest_neighbours_Å": {"Ti–Te": 2.77, "Ta–Te": 2.79}, "neighbours": {"Ti": "6 Te at 2.77 Å [TiTe₆ octahedron, angles 84 to 96°]", "Ta": "6 Te at 2.79 Å [TaTe₆ octahedron, angles 85 to 95°]", "Te1": "3 Ti at 2.77 Å", "Te2": "2 Ti at 2.77 Å and 1 Ta at 2.79 Å"}, "shortest_distances_of_other_pairs_Å": {"Ti–Ti": 3.75, "Ti–Ta": 3.75}, "lowest_mixture_of_other_formulas": [{"formula": "TiTe2", "space_group": "P-3m1", "share_of_atoms": 0.75, "formation_energy_eV_per_atom": -0.83, "structure_is_from": "the Materials Project"}, {"formula": "TaTe2", "space_group": "C2/m", "share_of_atoms": 0.25, "formation_energy_eV_per_atom": -0.428, "structure_is_from": "the Materials Project"}], "energy_above_that_mixture_meV_per_atom": 16}, "notes_on_the_results": {"notes": ["Through its 6 Te, Ti shares edges with 4 Ti and 2 Ta. Through its 6 Te, Ta shares edges with 6 Ti.", "The strongest bonds, judged by their lengths, form layers, and the shortest contact between those is Te–Te at 4.07 Å.", "The relaxed crystal is itself among the listed phases, one from Alexandria.", "No lower state came from starting with parallel or opposed spins. The first, coarse run had moments, which died in the relaxation."]}, "run_times": {"relaxation_and_ground_state": ["The learned potential PET-MAD, first guess at the structure, which DFT may not use (12 atoms): 14 s on 4 vCPUs (AMD EPYC).", "r²SCAN+rVV10 single point, 3 runs (12 atoms): from 10 s (100 k-points, light settings) to 16 s (128 k-points, light settings) on 4 vCPUs (AMD EPYC), summing to 37 s.", "r²SCAN+rVV10 single point, 7 runs (spin-polarised, light settings): from 7 s (12 atoms, 100 k-points) to 46 s (24 atoms, 64 k-points) on 16 vCPUs (AMD EPYC), summing to 2.3 min.", "r²SCAN+rVV10 relaxation, 3 runs (12 atoms): from 16 s to 29 s (both of those: 5×5×5 k-mesh, spin-polarised, 6 steps) on 16 vCPUs (AMD EPYC), summing to 62 s.", "r²SCAN+rVV10 single point with band energies (12 atoms, 162 k-points, bands at 90 k-points): 16 s on 16 vCPUs (AMD EPYC).", "r²SCAN+rVV10 single point with density of states (12 atoms, 4×4×4 k-mesh, 8×8×8 k-mesh for the density of states): 13 s on 16 vCPUs (AMD EPYC).", "r²SCAN+rVV10+SOC single point with density of states (12 atoms, 4×4×4 k-mesh, 8×8×8 k-mesh for the density of states): 24 s on 16 vCPUs (AMD EPYC).", "Together these used 70 vCPU-minutes."]}}